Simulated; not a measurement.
{"formula": "Y4NpP5", "space_group": "Immm", "property": "band gap", "method": {"name": "HSE06, without phonons or spin–orbit coupling", "program": "dft", "known_error": "In our tests HSE06 gave no result for about one crystal in 500."}, "notes": ["The remaining notes are on the crystal's structure and ground state.", "A partly filled 5f shell has several states in r²SCAN, and a calculation can end in one that is up to 0.1 eV per atom above the lowest, with another gap and another ranking of the magnetic orders. In our tests, r²SCAN's volumes for metals with moments on uranium, plutonium or americium ran from 6% too small to 15% too large.", "The ground state's moments on neptunium are the spins alone, without the orbital moments that spin–orbit coupling brings. The real moments on neptunium, and their order, may be quite different, and in many such metals they vanish.", "DFT can miss strong correlation in the 5f bands of neptunium, so the real states at the Fermi level may be quite different.", "r²SCAN can give a metal moments that are too large, or that the real one lacks, and can choose the wrong order."], "values": {"band_gap_eV": null}, "structure": {"cell": {"a": 4.018, "b": 5.701, "c": 20.18}, "sites": [["Y", "4i", 0, 0, 0.2012], ["Y", "4i", 0, 0, 0.3988], ["Np", "2a", 0, 0, 0], ["P", "2d", 0.5, 0, 0.5], ["P", "4j", 0.5, 0, 0.1004], ["P", "4j", 0.5, 0, 0.2998]], "relaxed_in": "r²SCAN", "starting_structure": "a calculated one from the Alexandria database"}, "ground_state": {"method": "r²SCAN", "program": "dft", "energy_above_hull_meV_per_atom": 0, "band_gap_eV": 0.0, "band_gap_with_spin_orbit_eV": 0.0, "magnetic_order": "antiferromagnetic"}, "notes_on_the_results": {"notes": ["HSE06 gave no result. The run of HSE06 didn't finish.", "The remaining notes are on the crystal's structure and ground state.", "Spin–orbit coupling takes the ground state's density of states at the Fermi level from 0.11 to 0.13 per eV per atom."]}, "run_times": {"this_property": ["HSE06 single point with band energies, unfinished (20 atoms, 48 k-points, bands at 6 k-points, spin-polarised): 10 h on 32 vCPUs (Intel Xeon).", "PBEsol+U single point, 3 runs (20 atoms, 10 k-points, spin-polarised): 8 to 26 s each on 4 vCPUs (AMD EPYC), summing to 45 s.", "PBEsol+U search for the lowest filling of the orbitals (20 atoms, 10 k-points, spin-polarised, light settings): 71 s on 4 vCPUs (AMD EPYC).", "HSE06 single point with band energies, with its SCF unconverged, 2 runs (20 atoms, 48 k-points, bands at 6 k-points, spin-polarised): 2.4 to 4.7 min each on 32 vCPUs (AMD EPYC).", "Together these used 324 vCPU-hours."]}}